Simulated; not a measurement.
{"property": "how strain changes a hop's barrier", "host": "zinc-blende BAs", "formula": "BAs", "defect": "an interstitial K", "symbol": "K_i", "method": "Plane-wave PAW DFT, in a supercell of 256 sites with one k-point away from Γ, Gaussian smearing of 0.01 eV and no symmetry, at 0 K and without vibrations, dispersion or spin–orbit coupling. The starts are the lowest form and the highest saddle of the lowest path for long-range travel that a search with elastic bands had found in r²SCAN, without strain and with an older build. r²SCAN relaxed the atoms to 0.005 eV/Å without strain, and to 0.01 at each strain of the series. The saddle, to twice those forces, came from a minimum-mode search that tested its curvature and order once but not its ends, and was mostly followed by relaxations across that mode and our own Newton steps along it. HSE06 and PBEsol each moved the atoms again, without strain. Each method has its own lattice and elastic constants, and its cutoff's middle is 450 eV in r²SCAN, 390 eV in HSE06 and 390 eV in PBEsol. Each relaxed cell was searched for lower electronic states. A strained one starts from the unstrained structure and magnetic order, so another form may come lower under strain. Dipoles come from the stress less the perfect supercell's, averaged over the defect's own symmetry. Charged formation energies have Kumagai and Oba's correction, with r²SCAN's static permittivity and its slope in the strain. Their dipoles take the band edge's own slope, in place of the program's estimated offset. A barrier is a plain difference of energies.", "known_error": "This kind missed its check against measurements. The main methods missed five measured migration volumes, all small, by 93% of their mean size on average. Only one was in a host with a gap, germanium, where r²SCAN has the right sign but over twice the size. No saddle's anisotropy was checked. A migration volume can depend on the supercell's size, mostly in oxides and Ge. In r²SCAN a larger supercell changed 13 of 77 migration volumes by over 10% and 0.5 Å³, with a median of 19% among those. Ten of them were among the 32 in oxides, and two among the five in Ge.", "definitions": "Strain and stress are positive in tension. The conventional cell's a lies along x and its b in the plane of x and y, and tensors are listed as xx, yy, zz, yz, xz and xy. The elastic dipole is minus the formation energy's slope in the strain, with the atoms' chemical potentials fixed. The relaxation volume is that energy's slope in the pressure, where 1 Å³ is 6.24 meV/GPa. It's the crystal's change of volume at a fixed number of sites. An atom's listed neighbours are only its nearest, and may leave out bonds that are over about a tenth longer. A charged defect's values depend on where its electrons go, and have the Fermi level tied to the valence band's top unless they name the conduction band. Where a strain splits either edge, dipoles and slopes take its mean. The barrier is the saddle's energy over the lowest form's, which needn't lie beside it, and leaves out the defect's formation. The migration dipole is the saddle's less the mean over the lowest form's orientations, and a positive migration volume means that pressure raises the barrier. Under biaxial strain the crystal is a film on the named plane with a free face, and under uniaxial stress a bar along the named direction with free sides, both by linear elasticity. Slopes are for the printed orientation under each equivalent plane or direction. The series takes at each sign the one that lowers the energy most, as if the defect could turn, and does so for the form and the saddle separately, so it gives the easiest copy of this hop, which needn't be enough for long-range travel. The barrier's slopes hold only while a strain splits the lowest form's orientations by less than kT.", "notes": ["This charge needn't be the stable one at a given Fermi level."], "host_crystal": {"space_group": "F-43m", "a_b_c_Å": {"r²SCAN": [4.785, 4.785, 4.785], "HSE06": [4.771, 4.771, 4.771], "PBEsol": [4.768, 4.768, 4.768]}, "volume_per_atom_Å3": {"r²SCAN": 13.69, "HSE06": 13.58, "PBEsol": 13.55}, "bulk_modulus_GPa": {"r²SCAN": 140, "HSE06": 146, "PBEsol": 140}, "elastic_constants_in_r²SCAN_GPa": {"C11": 289, "C12": 66, "C44": 157}, "band_gap_eV": {"r²SCAN": 1.38, "HSE06": 1.82, "PBEsol": 1.08}, "gap_under_pressure_meV_per_GPa": {"r²SCAN": -7.0, "HSE06": -6.7, "PBEsol": -7.1}}, "lowest_form": {"charge": 1, "net_spin_μB": 0, "structure_in_r²SCAN": {"point_group_within_0.04_Å": "-43m", "in_words": "One K lies between the sites, with 4 B at 2.28 Å and 6 As at 2.58 Å.", "nearest_atoms_Å": ["K 0.00 0.00 0.00", "B 1.32 1.32 1.32", "B 1.32 -1.32 -1.32", "B -1.32 1.32 -1.32", "B -1.32 -1.32 1.32", "As 0.00 0.00 2.58", "As 0.00 0.00 -2.58", "As 0.00 -2.58 0.00", "As 2.58 0.00 0.00", "As -2.58 0.00 0.00", "As 0.00 2.58 0.00"]}, "Bader_charges_and_volumes_in_r²SCAN": "K +0.45 e and 11.0 Å³; the perfect host's As -0.21 e and 18.7 Å³; the perfect host's B +0.21 e and 8.7 Å³", "elastic_dipole_eV": {"r²SCAN": [27.9, 27.9, 27.9, 0.0, 0.0, 0.0], "HSE06": [27.7, 27.7, 27.7, 0.0, 0.0, 0.0], "PBEsol": [26.3, 26.3, 26.3, 0.0, 0.0, 0.0]}, "relaxation_volume_Å3": {"r²SCAN": 31.8, "HSE06": 30.5, "PBEsol": 30.0}, "relaxation_volume_with_the_Fermi_level_at_the_conduction_band_Å3": {"r²SCAN": 30.7, "HSE06": 29.4, "PBEsol": 28.9}}, "saddle": {"charge": 1, "net_spin_μB": 0, "structure_in_r²SCAN": {"point_group_within_0.04_Å": "m", "in_words": "One K lies between the sites, with 4 B at 2.27 to 2.47 Å, 5 As at 2.50 to 2.71 Å and 1 As at 2.93 Å. One B has 1 As at 1.94 Å, 2 As at 2.14 Å and 1 K at 2.27 Å, and lies 0.93 Å from a site of B, which in the perfect crystal has 4 neighbours at a mean 2.07 Å. The host's other largest moves are As by 0.65 Å, As by 0.34 Å and As by 0.34 Å.", "nearest_atoms_Å": ["B -0.80 -0.15 0.80", "K 0.80 0.15 -0.80", "As -1.45 -1.85 1.45", "As -1.71 0.77 -0.91", "As 0.91 0.77 1.71", "B 2.34 -0.73 -2.34", "B -0.29 1.88 -2.19", "B 2.19 1.88 0.29", "As 1.29 -2.26 -1.29", "As 1.00 0.60 -3.46", "As 3.46 0.60 -1.00", "As 0.96 3.06 -0.96"]}, "Bader_charges_and_volumes_in_r²SCAN": "K +0.53 e and 12.1 Å³; B +0.05 e and 10.0 Å³", "elastic_dipole_eV": {"r²SCAN": [27.6, 31.2, 27.6, 11.5, -6.1, -11.5], "HSE06": [27.3, 31.2, 27.3, 11.5, -5.8, -11.5], "PBEsol": [26.1, 29.4, 26.1, 10.1, -5.1, -10.1]}, "relaxation_volume_Å3": {"r²SCAN": 32.8, "HSE06": 31.5, "PBEsol": 31.0}, "relaxation_volume_with_the_Fermi_level_at_the_conduction_band_Å3": {"r²SCAN": 31.7, "HSE06": 30.4, "PBEsol": 29.9}}, "hop": {"largest_moves_between_its_ends": "K by (0.3, 1.2, -0.3) Å, As by (-0.7, 0.6, 0.7) Å and B by (0.5, -0.7, -0.5) Å", "barrier_eV": {"r²SCAN": 1.28, "HSE06": 1.35, "PBEsol": 1.23}, "migration_dipole_eV": {"r²SCAN": [-0.3, 3.3, -0.3, 11.5, -6.1, -11.5], "HSE06": [-0.3, 3.5, -0.3, 11.5, -5.8, -11.5], "PBEsol": [-0.2, 3.1, -0.2, 10.1, -5.1, -10.1]}, "migration_volume_Å3": {"r²SCAN": 1.0, "HSE06": 1.0, "PBEsol": 1.0}, "slopes_of_the_barrier": {"meV_per_%_of_biaxial_strain": {"(0 0 1), (1 0 0)": {"r²SCAN": -31, "HSE06": -33, "PBEsol": -30}, "(0 1 0)": {"r²SCAN": 22, "HSE06": 24, "PBEsol": 20}}, "meV_per_%_of_strain_under_uniaxial_stress": {"[1 1 0], [0 1 -1]": {"r²SCAN": 102, "HSE06": 101, "PBEsol": 88}, "[1 -1 0], [0 1 1]": {"r²SCAN": -132, "HSE06": -134, "PBEsol": -117}, "[1 0 -1]": {"r²SCAN": -51, "HSE06": -47, "PBEsol": -42}, "[1 0 1]": {"r²SCAN": 72, "HSE06": 70, "PBEsol": 62}}}, "classical_rates_with_an_assumed_prefactor_of_1e13_per_s": {"at_400_°C": {"log10_of_hops_per_s": {"r²SCAN": 3.4, "HSE06": 2.9, "PBEsol": 3.8}, "factor_at_1_GPa_of_pressure": {"r²SCAN": 0.9, "HSE06": 0.9, "PBEsol": 0.9}, "range_of_the_methods_in_decades": 0.9}}}, "agreement_of_the_methods": "Each of the defect's volumes and slopes has 3 methods. Of the 11 that aren't close to zero, they agree on every sign, and their range is a median 9% of the largest size.", "series_in_r²SCAN": {"hydrostatic_pressure": {"volume_change_%": [-1.5, 0.0, 1.5], "pressure_GPa": [2.18, 0.0, -2.04], "lowest_form": {"mean_distance_from_K_to_its_4_nearest_B_Å": [2.269, 2.282, 2.295]}, "saddle": {"mean_distance_from_K_to_its_4_nearest_B_Å": [2.378, 2.394, 2.409]}, "barrier_eV": [1.293, 1.28, 1.267]}, "biaxial_strain_on_(0 0 1)_unless_another_is_named": {"strain_%": [-2.0, -1.0, 0.0, 1.0, 2.0], "stress_GPa": [-7.02, -3.38, 0.0, 3.12, 6.01], "volume_change_per_unit_strain": 1.54, "lowest_form": {"mean_distance_from_K_to_its_4_nearest_B_Å": [2.256, 2.269, 2.282, 2.295, 2.309]}, "saddle": {"plane": ["(0 1 0)", "(0 1 0)", null, "(0 0 1)", "(0 0 1)"], "mean_distance_from_K_to_its_4_nearest_B_Å": [2.357, 2.378, 2.394, 2.412, 2.432]}, "barrier_eV": [1.177, 1.239, 1.28, 1.245, 1.202]}, "uniaxial_stress_along_[1 1 0]_unless_another_is_named": {"strain_%": [-1.0, 0.0, 1.0], "stress_GPa": [-3.29, 0.0, 3.1], "volume_change_per_unit_strain": 0.76, "lowest_form": {"mean_distance_from_K_to_its_4_nearest_B_Å": [2.276, 2.282, 2.289]}, "saddle": {"direction": ["[1 1 0]", null, "[1 -1 0]"], "mean_distance_from_K_to_its_4_nearest_B_Å": [2.385, 2.394, 2.402]}, "barrier_eV": [1.178, 1.28, 1.141]}}, "run_times": ["r²SCAN relaxation and search for lower states of the perfect supercell, in the DFT code (256 atoms): 276 s on 16 vCPUs (AMD EPYC).", "r²SCAN relaxation and search for lower states, in the DFT code (257 atoms): 406 s on 16 vCPUs (AMD EPYC 9755).", "r²SCAN relaxations and searches for lower states under strain of the perfect supercell, in the DFT code, 5 runs (256 atoms): 374 to 2,230 s each on 16 vCPUs (AMD EPYC, Intel Xeon).", "r²SCAN relaxations and searches for lower states under strain, in the DFT code (257 atoms): 2,695 s on 16 vCPUs (AMD EPYC 9755).", "r²SCAN saddle search and search for lower states, in the DFT code (257 atoms): 1,956 s on 16 vCPUs (Intel Xeon 6975P-C).", "r²SCAN saddle searches and searches for lower states under strain, in the DFT code (257 atoms): 6,713 s on 16 vCPUs (AMD EPYC 9755).", "HSE06 relaxation and search for lower states of the perfect supercell, in the DFT code (256 atoms): 41 s on one H200.", "HSE06 relaxation and search for lower states, in the DFT code (257 atoms): 44 s on one H100.", "HSE06 saddle search and search for lower states, in the DFT code (257 atoms): 55 s on one H100.", "PBEsol relaxation and search for lower states of the perfect supercell, in the DFT code (256 atoms): 328 s on 16 vCPUs (AMD EPYC 9755).", "PBEsol relaxation and search for lower states, in the DFT code (257 atoms): 228 s on 16 vCPUs (AMD EPYC 9755).", "PBEsol saddle search and search for lower states, in the DFT code (257 atoms): 1,679 s on 16 vCPUs (AMD EPYC 9755)."]}